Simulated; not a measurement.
{"step": "SiCl2SiCl3* → SiCl3* + SiCl2*", "face": "IrSi(011)", "about": "Part of a network of reactions for the thermal atomic layer deposition of IrSi on itself. The slab was cut from the crystal at rev-vdW-DF2's lattice (a = 5.556, b = 3.295, c = 6.265 Å), and is 7.4 Å thick, with its lowest 50% of atoms held and Si outermost. In rev-vdW-DF2 it had the lowest surface energy, by only 1 to 3%, of 38 endings of 9 low-index faces that aren't polar, each in its smallest cell, at chemical potentials midway between those of the film's equilibria with its two neighbouring solids. In rev-vdW-DF2's tests of this slab with Cl, CO and an adatom, a finer k-mesh than the energies' moved an energy of adsorption by up to 0.03 eV (1.6%), and more held layers by 0.07 eV (4.1%), where the percentages are of those energies' mean size.", "method": "Plane-wave PAW DFT in our DFT code. rev-vdW-DF2 made the structures and vibrations, from starts that learned potentials proposed, and r²SCAN+rVV10, optB88-vdW and RPBE are single points on those structures. optB88-vdW is close kin to rev-vdW-DF2, so their agreement shows little, and RPBE has no dispersion, so it binds large fragments too weakly. A star marks what is adsorbed. Each fragment is alone in its cell on a clean face, where a film that grows is crowded and rough. Energies are electronic, with no zero-point energy unless they say so. The slab is Ir48Si48, with its lowest 48 atoms held, in a cell of 1.57 nm² by 25 Å, with a dipole correction. Its k-mesh is 2×2 shifted for structures and 2×2 shifted for energies, which are extrapolated from a Gaussian smearing of 0.2 eV. Each energy had a search for lower electronic states. rev-vdW-DF2's also tested for a magnet, and the other methods have spin only where it found one. Wavenumbers are with the slab held still, so by the reduced mass the stretch of a bond to one of its atoms is too low, by up to about half where that atom is much the lighter. Reactants and products are each at their lowest found, and apart, from runs that aren't among those timed here. Atoms count as bonded within 1.22 times the sum of their covalent radii plus 0.1 Å, and hollows of different stacking aren't told apart.", "search": "The learned potential PET-MAD began 18 scans and 40 guesses with the bonds half made, and refined the lowest, which it also tried at 24 other places. Another learned potential climbed from 32 copies of the lowest tops. DFT tried 2 of the lowest paths, and a lower one may exist. Moves between sites and conformers are taken to be faster than the step. One calculator jumped between all these structures, which is the likely cause of any warning on its trajectory's energy.", "known_errors": ["Against 15 barriers of small molecules on Ru, Rh, Ir and NiAl, derived from measurements (three are those of functionals that match molecular beams, one of them RPBE), the mean absolute error was 0.41 eV (46% of the mean size) in rev-vdW-DF2, 0.50 (55%) in r²SCAN+rVV10, 0.35 (39%) in optB88-vdW and 0.16 (18%) in RPBE. On average rev-vdW-DF2 put the 7 from the gas 0.56 eV (77%) too low, the 5 splittings on the surface 0.29 eV (31%) too low and the 3 recombinations 0.28 eV (22%) too high. In rev-vdW-DF2, 29 differences between them of over 0.2 eV (0.87 on average) were 58% off, and 86% had the right sign. So rev-vdW-DF2 missed our pass mark (0.2 eV and 25%, with differences under 50% off and 85% right in sign). RPBE met it. Trends between faces are barely tested. No measured case had a halogen, a precursor or a large ligand, or was on Mo or a silicide.", "A random 162 steps were searched again on PET-MAD alone, about three times as hard and from another seed. In rev-vdW-DF2 its top was over 0.1 eV lower (about 14% of a typical barrier) in 24, and that much higher in 11. Only 10 of the lower ones were converged saddles that lead to the products, and those were at most 0.5 eV lower.", "As a test of the program alone, VASP made r²SCAN+rVV10 single points on the same structures for 1099 steps of smaller fragments without spin. Its barriers differed from our DFT code's by a mean 0.004 eV (0.6% of their mean size), and by at most 0.03."], "outcome": "The top is a saddle that was converged on DFT's forces, with a negative curvature along its mode. DFT relaxations from its two sides gave the structures before and after it. Those could stop at 0.05 eV/Å, so either may be a shelf and no true minimum.", "top_above_the_reactants_eV": {"rev-vdW-DF2": 0.38, "r²SCAN+rVV10": 0.55, "optB88-vdW": 0.32, "RPBE": 0.44, "range": "0.23 eV, 54% of their mean size (0.23 eV without RPBE)"}, "reaction_energy_eV": {"rev-vdW-DF2": -1.36, "r²SCAN+rVV10": -1.53, "optB88-vdW": -1.33, "RPBE": -1.3, "range": "0.23 eV, 17% of their mean size (0.20 eV without RPBE)", "signs": "agree"}, "rates": {"about": "By transition-state theory, at kT/h over the highest in free energy of the top and the two sides, with no tunnelling, diffusion or count of equivalent paths. Where two fragments meet, a constant is per site, and is to be multiplied by both coverages. The adsorbate's atoms vibrate harmonically on a rigid slab, with imaginary modes and those under 50 cm⁻¹ raised to that, which understates the entropy of what is loosely bound.", "°C": [200, 300, 400], "forward": {"rev-vdW-DF2_zero_point_change_to_the_top_eV": -0.03, "rev-vdW-DF2_prefactor_over_the_top_at_300_°C_per_s": "4.6e+12", "log10_rate_constant_per_s": {"rev-vdW-DF2": [8.9, 9.6, 10.1], "r²SCAN+rVV10": [7.0, 8.1, 8.8], "optB88-vdW": [9.5, 10.1, 10.5], "RPBE": [8.2, 9.0, 9.6], "range": [2.5, 2.0, 1.7], "range_without_RPBE": [2.5, 2.0, 1.7]}}, "backward": {"rev-vdW-DF2_zero_point_change_to_the_top_eV": -0.03, "rev-vdW-DF2_prefactor_over_the_top_at_300_°C_per_s": "4.6e+12", "log10_rate_constant_per_s": {"rev-vdW-DF2": [-5.6, -2.4, -0.1], "r²SCAN+rVV10": [-9.2, -5.3, -2.6], "optB88-vdW": [-4.6, -1.6, 0.6], "RPBE": [-5.6, -2.4, -0.1], "range": [4.6, 3.7, 3.2], "range_without_RPBE": [4.6, 3.7, 3.2]}}}, "in_rev-vdW-DF2": {"apart": {"SiCl2SiCl3*": "Cl to 1 Si (×2); Si to 2 Ir", "SiCl3*": "Si to 1 Ir; Cl to 1 Si", "SiCl2*": "Si to 2 Ir"}, "along_the_path": {"before": {"eV_against_the_top_on_the_structures_mesh": -0.38, "parting_Si2–Si4_Å": 2.4, "bonded": "Cl to 1 Si (×2); Si to 2 Ir"}, "top": {"eV_against_the_top_on_the_structures_mesh": 0.0, "parting_Si2–Si4_Å": 3.53, "bonded": "Si to 2 Ir; Cl to 1 Si (×2)"}, "after": {"eV_against_the_top_on_the_structures_mesh": -0.01, "parting_Si2–Si4_Å": 3.86, "bonded": "Si to 2 Ir; Cl to 1 Si (×2)"}}, "at_the_top": {"bonds_to_the_slab_Å": {"Si2–Ir(s)": [2.32, 2.35], "Cl5–Si(s)": [2.32], "Cl6–Si(s)": [2.25]}, "own_bonds_Å": {"Cl1–Si2": 2.1, "Si2–Cl3": 2.09, "Si4–Cl5": 2.41, "Si4–Cl6": 2.46, "Si4–Cl7": 2.1}, "bader_charge_e": -0.15, "bader_charges_e": {"Cl1": -0.73, "Si2": 2.02, "Cl3": -0.73, "Si4": 1.34, "Cl5": -0.66, "Cl6": -0.68, "Cl7": -0.71}, "work_function_eV": {"clean": 4.95, "with_it": 5.07}, "d_band_centre_of_the_bonded_atoms_when_clean_eV": -2.11, "largest_move_of_a_slab_atom_Å": 0.35, "wavenumbers_cm-1": "3i 43 50 62 73 83 87 100 114 129 133 140 166 223 253 261 274 289 478 485 523", "structure_Å": "Cl1 0.00 0.00 2.53; Si2 -1.25 -1.19 1.33; Cl3 -1.95 -2.61 2.70; Si4 -3.50 0.30 3.62; Cl5 -5.06 -1.04 2.35; Cl6 -3.61 2.37 2.29; Cl7 -4.97 0.93 4.98; Ir(s) -2.39 -0.30 -0.48; Ir(s) -0.37 -2.26 -0.57; Si(s) -4.40 -1.46 0.17; Si(s) -3.07 1.97 0.14"}}, "run_times": ["a search for a fragment's poses with the learned potential PET-MAD (103 atoms): 462 s on 16 vCPUs (AMD EPYC).", "a search for a step's saddles with the learned potential PET-MAD (103 atoms): 1,952 s on 16 vCPUs (AMD EPYC).", "rev-vdW-DF2 search for a saddle and its ends in our DFT code, with the learned potential PET-MAD choosing the steps, 2 runs (103 atoms): 550 to 3,146 s each on 16 vCPUs (AMD EPYC).", "rev-vdW-DF2 relaxation of a slab in our DFT code (96 atoms): 55 s on 16 vCPUs (AMD EPYC).", "rev-vdW-DF2 single point on a slab in our DFT code, with a search for lower electronic states, 3 runs (96 to 103 atoms): 29 to 287 s each on 16 vCPUs (AMD EPYC).", "r²SCAN+rVV10 single point on a slab in our DFT code, with a search for lower electronic states, 2 runs (96 to 103 atoms): 116 to 181 s each on 16 vCPUs (AMD EPYC).", "optB88-vdW single point on a slab in our DFT code, with a search for lower electronic states, 2 runs (96 to 103 atoms): 31 to 37 s each on 16 vCPUs (AMD EPYC).", "RPBE single point on a slab in our DFT code, with a search for lower electronic states, 2 runs (96 to 103 atoms): 21 to 28 s each on 16 vCPUs (AMD EPYC).", "searches for saddles and their ends with a learned potential, and not DFT (103 atoms): 9 s on one shared H100.", "rev-vdW-DF2 force constants of an adsorbate by finite differences in our DFT code, 2 runs (103 atoms): 458 to 1,789 s each on 16 vCPUs (AMD EPYC, Intel Xeon)."]}